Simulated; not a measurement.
{"film": "amorphous Ga–Zn oxide (Ga:Zn = 5:1)", "defect": "one added H", "series": "Added H atoms in amorphous Ga–Zn oxide (Ga:Zn = 5:1), from site to site", "method": "Plane-wave PAW DFT in our DFT code, at the one k-point (¼, ¼, ¼) and at the film's own fixed lattice. r²SCAN found the structures, with the middle of a smooth cutoff at 330 eV in the searches and then at 540 eV. HSE06, DD-PBE0 and HISS are single points at those structures, at 510 eV. DD-PBE0 has 1/ε∞ = 0.309 of exact exchange, by the film's calculated ε∞, and HISS is a double range-separated hybrid. An even number of electrons was relaxed without spin, and then tested for a lower magnetic state in r²SCAN, but in the hybrids only at saddles with a narrow gap. \"HSE06, relaxed\" is no single point, but has each structure converged again in HSE06. At each charge DFT relaxed starting structures about the site, and for a full shell that stayed there a learned potential proposed more. The lowest form at the site was taken, which needn't be the lowest in the cell. Where hops were searched, it then settled, step by step, into any lower minimum that it reaches with its electrons kept, either over less than 0.2 eV or, if that minimum is no hop away, by a way no higher than its lowest hop. Values are for the settled form unless they say otherwise. H was searched throughout one sphere, of radius 3.5 Å about an O, so its forms lie at different places. At +1 it's a hydroxyl. At −1 it was searched as H⁻ on metal, and separately as a hydroxyl beside two electrons that metals trap within 4.2 Å of the H, and a level takes the lower of those in each method unless it says otherwise. That second search mostly began by drawing two metals together as the O between them made way. It had no learned potential, hops or settling, so how fast its form arises is unknown, and charge 0 wasn't started from it. A hop moves an O or H by over 1.5 Å to another site, or changes what an H is bonded to. It keeps any trapped electrons at every minimum and saddle on its way, and in r²SCAN has a barrier back of at least 0.15 eV. Its barrier is r²SCAN's highest saddle over the start, with no zero-point energy or correction for images. Where it has several, those within 0.1 eV of that one were tested too, and some lower ones, as where its prefactor is large. Its rate adds the waiting time over any of them that lengthens the wait by a quarter or more in some method. An untested one may still be the slowest. A rate is along that one way, and counts no time in any minimum but the start. A hop's end may fall further. A single hop may be undone, so these aren't the activation energies of diffusion. Climbing-image nudged elastic bands (NEBs) ran towards the likeliest neighbouring minima. A saddle was sought at each hump, and any that converged was relaxed down both sides, until saddles, or NEBs with no hump, joined the two ends, or a few rounds had run. The lowest hops found are given, with each sort of end in turn. Rates are from harmonic transition-state theory with quantum modes and no thermal expansion, times Skodje and Truhlar's tunnelling factor for a parabolic barrier. A prefactor is one saddle's rate divided by exp(−barrier/kT), so it includes the zero-point energy, which the barrier leaves out. Every method's rate has r²SCAN's prefactor, in which any other mode within 15 cm⁻¹ of zero counts as 15. The modes are the whole cell's, at the lower cutoff. Structures and charges are r²SCAN's. In, Ga and Zn count as bonded to O within 2.65, 2.35 and 2.5 Å, and to H within 2.45, 2.2 and 2.25. A bond to O is broken or made if it passes that by 0.15 Å on both sides. Coordinates are in Å from the O, the vacant site, the H or the middle of two H.", "film's_making": "The film is modelled by 8 cubic, periodic and stoichiometric cells of 174 atoms, with no surface and no hydrogen of their own. A learned potential cooled each from a melt, at 10 K/ps from 1,900 to 700 K, at no pressure. r²SCAN relaxed the cells to zero pressure, though a cube keeps a shear stress of about 1 GPa, and aged them: it put a vacancy (neutral, and +2) or a proton at each O, or a hydride beside each metal atom, relaxed, undid that and relaxed again, and kept any form that was over 0.04 eV lower with no O–O or metal–metal bond. A wider search can still find lower ones. A sputtered or ALD film isn't made so, and its structure may differ.", "known_errors": "At 34 sites r²SCAN's search was repeated with twice the effort and another seed. Of their 50 lowest barriers, 37 stayed within 0.05 eV. The rest moved by a median of 24%, and three several-fold, mostly as the defect began in another form. At the full cutoff and with opposite finite differences, 12 hops' r²SCAN prefactors moved by 0.08 of a decade (root mean square; 20%), but the harmonic approximation itself wasn't tested. Converged again in cells eight times as large, in r²SCAN at the lower cutoff, 61 barriers moved by 0.10 eV (root mean square; 12% of their mean), and most where the defect rearranges the film widely. Nine more had saddles whose filled level lay over r²SCAN's conduction edge or within 0.3 eV of it, and at least four of those ionised. Even with their electrons kept at the defect, the nine fell by 25% on average (17% in HSE06 at those structures), and two by over 75%. At the same structures, 31 r²SCAN barriers differed in VASP by 0.05 eV (root mean square; 6%). Against the RPA at the same structures, 36 barriers of defects with H were on average 12% lower in r²SCAN, and 7 to 8% in HSE06 and DD-PBE0, while HISS's scattered by 12%. For 24 of bare vacancies, the root mean square difference was 5% in HSE06 and DD-PBE0, 10% in r²SCAN and 14% in HISS. ", "lab_check": "We found no measurement of single hops in a film, or of H⁻'s, so only H⁺'s long-range diffusion was tested. For H⁺ in crystalline In₂O₃, HSE06's diffusivity at 450 °C was 6 times the measured one, within our bar of 30 times, but its activation energy was 44% (0.21 eV) too high, which misses our bar of 25%. In amorphous InGaZnO₄, HSE06's diffusivity (a geometric mean of eight cells) was off from four measured ones by a factor of 12 (from the logarithms' root mean square), within the bar of 30, being about 12 times too low at 100 °C and 19 times too high at 400. Its activation energy was 54% (0.44 eV) over the slope through those four, which misses the bar of 25%, and the other methods' were 46 to 68% over. The search was widened after the first comparison, in which HSE06 had a factor of 14 and 61%. The four are from one study, by way of a later paper's figure, of films rich in H whose ratio we took to be 1:1:1, and don't lie on one line: deuterium's slope up to 200 °C is 0.89 eV, and H's from 300 °C is 1.29. In crystalline ZnO, where we set no bar as measured slopes disagree, HSE06's diffusivity at 300 °C was about 85 times two measured ones, which traps may lower. Models of films' anneals and transistors' drift that were built on like calculations have missed their tests against measurements.", "cell": {"atoms": "Ga60 Zn12 O102", "side_Å": 12.83, "film's_density_g/cm³": 5.2}, "site": "cell 5, site 72, an O that was chosen at random, apart from its cell's others", "charges": [{"charge": "+1", "start": {"hydrogen_is": "a hydroxyl", "hydrogen": [{"nearest_O_Å": 0.977, "next_O_Å": 1.92, "between_those_O_Å": 2.75, "nearest_O's_metals": "Ga at 1.84 Å (4 O), Ga at 1.95 Å (5 O)", "Bader_charge_e": 0.62}]}, "search": "16 relaxations at neighbouring places, 31 NEBs and 35 saddles", "hops": [{"hop": "the proton moves to another O", "saddles_on_the_way": 2, "H_moves_Å": [1.81], "film's_change": {"furthest_move": "Ga by 0.88 Å", "move_over_0.5_Å": "2 Ga, 1 O and 1 Zn", "bonds_broken": "3 Ga–O and 1 Zn–O", "bonds_made": "1 Ga–O"}, "saddle": {"its_unstable_mode_moves_most": "H", "hydrogen": [{"nearest_O_Å": 1.174, "next_O_Å": 1.31, "between_those_O_Å": 2.42, "nearest_O's_metals": "Ga at 1.83 Å (4 O), Ga at 1.84 Å (4 O)", "Bader_charge_e": 0.62}], "atoms_within_3.5_Å_of_the_moving_H_xyz": "H 0.00 0.00 0.00; O -0.87 0.78 0.04; O 0.53 -1.17 -0.29; Ga -1.83 -0.46 -0.90; Ga 1.36 -1.86 1.21; Ga 1.06 -1.07 -2.12; O -0.84 -0.54 -2.47; Zn 2.72 0.90 0.10; O -2.14 -1.90 0.19; Ga -1.25 2.57 -0.19; O 1.48 2.38 0.75; O 2.33 0.28 -1.76; O 2.68 -0.58 1.25; O 0.07 -1.96 2.49", "imaginary_wavenumber_cm⁻¹": 983}, "end": {"hydrogen_is": "a hydroxyl", "hydrogen": [{"nearest_O_Å": 0.986, "next_O_Å": 1.89, "between_those_O_Å": 2.82, "nearest_O's_metals": "Ga at 1.89 Å (4 O), Ga at 1.98 Å (5 O)", "Bader_charge_e": 0.6}]}, "end_over_the_start_eV": {"r²SCAN": 0.37, "HSE06": 0.31, "DD-PBE0": 0.25, "HISS": 0.11, "HSE06, relaxed": 0.31}, "barrier_eV": {"r²SCAN": 0.76, "HSE06": 0.72, "DD-PBE0": 0.7, "HISS": 0.61, "HSE06, relaxed": 0.72}, "barrier's_range_across_methods": {"eV": 0.15, "percent_of_their_mean": 21}, "zero-point_change_eV": -0.07, "rates": {"100 °C": {"prefactor_THz": 200.0, "log10_of_the_rate_per_second": {"r²SCAN": 4.0, "HSE06": 4.5, "DD-PBE0": 4.8, "HISS": 6.0, "HSE06, relaxed": 4.5}, "range_in_decades": 2.0, "H's_rate_over_D's": 4.8}, "250 °C": {"prefactor_THz": 76.0, "log10_of_the_rate_per_second": {"r²SCAN": 6.5, "HSE06": 6.9, "DD-PBE0": 7.1, "HISS": 8.0, "HSE06, relaxed": 6.9}, "range_in_decades": 1.5, "H's_rate_over_D's": 3.0}, "400 °C": {"prefactor_THz": 47.0, "log10_of_the_rate_per_second": {"r²SCAN": 8.0, "HSE06": 8.3, "DD-PBE0": 8.4, "HISS": 9.1, "HSE06, relaxed": 8.3}, "range_in_decades": 1.1, "H's_rate_over_D's": 2.4}}}, {"hop": "the proton moves to another O", "saddles_on_the_way": 2, "H_moves_Å": [2.57], "film's_change": {"furthest_move": "O by 0.49 Å", "bonds_broken": "2 Ga–O", "bonds_made": "1 Ga–O"}, "saddle": {"its_unstable_mode_moves_most": "H", "hydrogen": [{"nearest_O_Å": 1.196, "next_O_Å": 1.24, "between_those_O_Å": 2.33, "nearest_O's_metals": "Ga at 1.87 Å (4 O), Ga at 1.94 Å (4 O)", "Bader_charge_e": 0.64}], "atoms_within_3.5_Å_of_the_moving_H_xyz": "H 0.00 0.00 0.00; O 0.22 1.04 0.55; O 0.08 -0.64 -1.06; Ga 0.05 1.05 -1.83; Ga 2.06 0.96 0.86; Ga -1.00 2.54 0.32; Ga -0.32 -2.19 -1.94; O 2.96 0.31 -0.59; O -2.59 1.71 0.29; O -1.56 0.97 -2.70; O -0.42 2.92 -1.42; O -1.58 -2.76 1.30; O -1.82 -0.34 2.97", "imaginary_wavenumber_cm⁻¹": 950}, "end": {"hydrogen_is": "a hydroxyl", "hydrogen": [{"nearest_O_Å": 0.984, "next_O_Å": 1.84, "between_those_O_Å": 2.57, "nearest_O's_metals": "Ga at 1.89 Å (4 O), Ga at 1.97 Å (4 O)", "Bader_charge_e": 0.64}]}, "end_over_the_start_eV": {"r²SCAN": 0.72, "HSE06": 0.73, "DD-PBE0": 0.75, "HISS": 0.78, "HSE06, relaxed": 0.73}, "barrier_eV": {"r²SCAN": 0.89, "HSE06": 0.88, "DD-PBE0": 0.91, "HISS": 0.95, "HSE06, relaxed": 0.89}, "barrier's_range_across_methods": {"eV": 0.06, "percent_of_their_mean": 7}, "zero-point_change_eV": -0.12, "rates": {"100 °C": {"prefactor_THz": 310.0, "log10_of_the_rate_per_second": {"r²SCAN": 2.5, "HSE06": 2.5, "DD-PBE0": 2.2, "HISS": 1.7, "HSE06, relaxed": 2.5}, "range_in_decades": 0.9, "H's_rate_over_D's": 3.6}, "250 °C": {"prefactor_THz": 100.0, "log10_of_the_rate_per_second": {"r²SCAN": 5.4, "HSE06": 5.5, "DD-PBE0": 5.3, "HISS": 4.9, "HSE06, relaxed": 5.5}, "range_in_decades": 0.6, "H's_rate_over_D's": 2.6}, "400 °C": {"prefactor_THz": 59.0, "log10_of_the_rate_per_second": {"r²SCAN": 7.1, "HSE06": 7.1, "DD-PBE0": 7.0, "HISS": 6.7, "HSE06, relaxed": 7.1}, "range_in_decades": 0.5, "H's_rate_over_D's": 2.2}}}, {"hop": "the proton moves to another O", "saddles_on_the_way": 2, "H_moves_Å": [3.41], "film's_change": {"furthest_move": "Zn by 0.80 Å", "move_over_0.5_Å": "2 Zn", "bonds_broken": "1 Ga–O and 2 Zn–O", "bonds_made": "1 Zn–O"}, "saddle": {"its_unstable_mode_moves_most": "H", "hydrogen": [{"nearest_O_Å": 1.179, "next_O_Å": 1.35, "between_those_O_Å": 2.52, "nearest_O's_metals": "Ga at 1.92 Å (4 O), Ga at 1.93 Å (4 O), Zn at 2.11 Å (4 O)", "Bader_charge_e": 0.64}], "atoms_within_3.5_Å_of_the_moving_H_xyz": "H 0.00 0.00 0.00; O -0.52 -0.70 0.79; O 0.77 0.61 -0.93; Ga 0.57 -0.58 -2.28; O 0.26 -2.13 -1.34; Ga -0.03 -0.08 2.53; Zn 0.70 -2.42 0.61; Ga -2.33 -1.37 0.63; Ga 0.95 2.36 -1.53; O -1.23 -0.25 -2.75; O -0.83 1.53 2.60; O 1.19 3.06 0.20; O 1.81 -0.06 2.75; O 2.54 -2.07 0.89; O -3.42 0.10 0.71", "imaginary_wavenumber_cm⁻¹": 896}, "end": {"hydrogen_is": "a hydroxyl", "hydrogen": [{"nearest_O_Å": 1.01, "next_O_Å": 1.55, "between_those_O_Å": 2.53, "nearest_O's_metals": "Ga at 1.87 Å (5 O), Ga at 1.89 Å (4 O)", "Bader_charge_e": 0.65}]}, "end_over_the_start_eV": {"r²SCAN": 0.54, "HSE06": 0.5, "DD-PBE0": 0.47, "HISS": 0.36, "HSE06, relaxed": 0.5}, "barrier_eV": {"r²SCAN": 0.95, "HSE06": 0.98, "DD-PBE0": 1.02, "HISS": 1.0, "HSE06, relaxed": 0.99}, "barrier's_range_across_methods": {"eV": 0.08, "percent_of_their_mean": 8}, "zero-point_change_eV": -0.12, "rates": {"100 °C": {"prefactor_THz": 530.0, "log10_of_the_rate_per_second": {"r²SCAN": 2.0, "HSE06": 1.5, "DD-PBE0": 0.9, "HISS": 1.2, "HSE06, relaxed": 1.4}, "range_in_decades": 1.1, "H's_rate_over_D's": 2.9}, "250 °C": {"prefactor_THz": 210.0, "log10_of_the_rate_per_second": {"r²SCAN": 5.2, "HSE06": 4.8, "DD-PBE0": 4.5, "HISS": 4.7, "HSE06, relaxed": 4.8}, "range_in_decades": 0.8, "H's_rate_over_D's": 2.4}, "400 °C": {"prefactor_THz": 120.0, "log10_of_the_rate_per_second": {"r²SCAN": 7.0, "HSE06": 6.7, "DD-PBE0": 6.4, "HISS": 6.6, "HSE06, relaxed": 6.7}, "range_in_decades": 0.6, "H's_rate_over_D's": 2.1}}}]}, {"charge": "−1", "start": {"hydrogen_is": "H on metal", "hydrogen": [{"nearest_O_Å": 2.564, "its_metals": "Ga at 1.54 Å (3 O)", "Bader_charge_e": -0.38}]}, "search": "41 relaxations at neighbouring places, 23 NEBs and 21 saddles", "ionising": "It can give electrons to the conduction band, as it becomes a hydroxyl. In r²SCAN the lowest such way found has its top 1.58 eV over the start. That is only an upper bound, and has no rate, since the band lies well over its true edge at this k-point.", "hops": [{"hop": "H moves among the metals", "saddles_on_the_way": 2, "at_the_highest": "a rearrangement on the way", "H_moves_Å": [4.41], "film's_change": {"furthest_move": "Ga by 1.23 Å", "move_over_0.5_Å": "3 Ga and 4 O", "bonds_broken": "3 Ga–O", "bonds_made": "3 Ga–O"}, "saddle": {"its_unstable_mode_moves_most": "Ga", "hydrogen": [{"nearest_O_Å": 2.381, "its_metals": "Ga at 1.76 Å (4 O), Ga at 2.09 Å (4 O)", "Bader_charge_e": -0.49}], "moving_O's_metals": "Ga at 1.80 Å (4 O), Ga at 1.82 Å (4 O)", "atoms_within_3.5_Å_of_the_moving_O_xyz": "O 0.00 0.00 0.00; Ga 1.65 -0.35 -0.63; Ga -1.00 -1.18 0.95; O 1.14 0.02 -2.38; Ga -0.59 -0.65 -2.54; Ga -1.10 2.21 -1.26; O -2.25 1.68 0.06; O -2.46 -1.34 -0.25; O -0.13 -2.78 1.04; O -0.22 -2.37 -1.96; O -1.57 -0.47 2.62; O -1.63 0.85 -2.53; O 0.46 3.08 -0.65; O 3.12 0.72 -0.24; O 2.66 -1.83 -0.12; Ga -3.40 0.31 -0.09", "imaginary_wavenumber_cm⁻¹": 172}, "end": {"hydrogen_is": "H on metal", "hydrogen": [{"nearest_O_Å": 2.246, "its_metals": "Ga at 1.54 Å (3 O)", "Bader_charge_e": -0.4}]}, "end_over_the_start_eV": {"r²SCAN": 0.22, "HSE06": 0.2, "DD-PBE0": 0.21, "HISS": 0.25, "HSE06, relaxed": 0.22}, "barrier_eV": {"r²SCAN": 0.8, "HSE06": 0.82, "DD-PBE0": 0.84, "HISS": 0.88, "HSE06, relaxed": 0.84}, "barrier's_range_across_methods": {"eV": 0.08, "percent_of_their_mean": 9}, "zero-point_change_eV": -0.06, "rates": {"100 °C": {"prefactor_THz": 78.0, "log10_of_the_rate_per_second": {"r²SCAN": 3.1, "HSE06": 2.8, "DD-PBE0": 2.5, "HISS": 2.0, "HSE06, relaxed": 2.6}, "range_in_decades": 1.1, "H's_rate_over_D's": 1.4}, "250 °C": {"prefactor_THz": 57.0, "log10_of_the_rate_per_second": {"r²SCAN": 6.0, "HSE06": 5.9, "DD-PBE0": 5.6, "HISS": 5.3, "HSE06, relaxed": 5.7}, "range_in_decades": 0.8, "H's_rate_over_D's": 1.2}, "400 °C": {"prefactor_THz": 48.0, "log10_of_the_rate_per_second": {"r²SCAN": 7.7, "HSE06": 7.5, "DD-PBE0": 7.4, "HISS": 7.1, "HSE06, relaxed": 7.4}, "range_in_decades": 0.6, "H's_rate_over_D's": 1.2}}}, {"hop": "H moves among the metals", "saddles_on_the_way": 1, "at_the_highest": "a rearrangement on the way", "H_moves_Å": [1.69], "film's_change": {"furthest_move": "O by 1.35 Å", "move_over_0.5_Å": "7 O and 4 Ga", "bonds_broken": "3 Ga–O and 2 Zn–O", "bonds_made": "6 Ga–O and 1 Zn–O"}, "saddle": {"its_unstable_mode_moves_most": "Ga", "hydrogen": [{"nearest_O_Å": 2.513, "its_metals": "Ga at 1.73 Å (3 O), Ga at 1.73 Å (3 O)", "Bader_charge_e": -0.48}], "atoms_within_3.5_Å_of_the_moving_H_xyz": "H 0.00 0.00 0.00; Ga -1.08 -1.22 0.56; Ga 1.11 -0.46 -1.25; O 0.05 -1.50 2.02; O -0.33 -0.34 -2.48; O 1.12 -2.20 -0.73; O -2.53 -0.12 0.83; O 2.48 0.60 -1.46; O -1.81 -2.27 -0.80; Ga -0.96 1.42 -2.70; O 0.14 1.39 2.92; Ga 0.89 -0.23 3.13; O -2.26 1.90 -1.47; Zn 1.63 -2.66 1.26; Ga -1.13 -2.03 -2.56", "imaginary_wavenumber_cm⁻¹": 56}, "end": {"hydrogen_is": "H on metal", "hydrogen": [{"nearest_O_Å": 2.436, "its_metals": "Ga at 1.53 Å (3 O)", "Bader_charge_e": -0.35}]}, "end_over_the_start_eV": {"r²SCAN": 0.01, "HSE06": 0.02, "DD-PBE0": -0.01, "HISS": -0.08, "HSE06, relaxed": 0.04}, "barrier_eV": {"r²SCAN": 0.8, "HSE06": 0.81, "DD-PBE0": 0.82, "HISS": 0.85, "HSE06, relaxed": 0.83}, "barrier's_range_across_methods": {"eV": 0.05, "percent_of_their_mean": 6}, "zero-point_change_eV": 0.0, "rates": {"100 °C": {"prefactor_THz": 3.4, "log10_of_the_rate_per_second": {"r²SCAN": 1.7, "HSE06": 1.6, "DD-PBE0": 1.5, "HISS": 1.0, "HSE06, relaxed": 1.3}, "range_in_decades": 0.7, "H's_rate_over_D's": 1.0}, "250 °C": {"prefactor_THz": 3.4, "log10_of_the_rate_per_second": {"r²SCAN": 4.8, "HSE06": 4.7, "DD-PBE0": 4.7, "HISS": 4.3, "HSE06, relaxed": 4.6}, "range_in_decades": 0.5, "H's_rate_over_D's": 1.0}, "400 °C": {"prefactor_THz": 3.4, "log10_of_the_rate_per_second": {"r²SCAN": 6.5, "HSE06": 6.5, "DD-PBE0": 6.4, "HISS": 6.1, "HSE06, relaxed": 6.3}, "range_in_decades": 0.4, "H's_rate_over_D's": 1.0}}}]}], "note_on_the_runs": "A run of rough relaxations has up to four, with the time of all and the steps of the longest.", "run_times": ["rough r²SCAN relaxations of a search, in our DFT code, 16 runs (175 atoms): 172 to 3,295 s each on 4 vCPUs (AMD EPYC, Intel Xeon).", "rough r²SCAN bands, with their saddles and descents, in our DFT code, 44 runs (175 atoms): 354 to 10,096 s each on 4 vCPUs (AMD EPYC, Intel Xeon).", "r²SCAN saddle search and single point, in our DFT code, 6 runs (175 atoms): 14 to 27 s each on one H100.", "single points in HSE06, DD-PBE0, HISS, with the search for lower states, in our DFT code, 10 runs (175 atoms): 37 to 64 s each on one H100.", "HSE06 saddle search and single point, in our DFT code, 5 runs (175 atoms): 27 to 43 s each on one H100.", "r²SCAN relaxation and single point, in our DFT code, 5 runs (175 atoms): 12 to 22 s each on one H100.", "HSE06 relaxation and single point, in our DFT code, 5 runs (175 atoms): 21 to 33 s each on one H100.", "the whole cell's rough r²SCAN force constants, by finite differences, in our DFT code, 8 runs (175 atoms): 167 to 224 s each on one H100.", "rough r²SCAN bands, with their saddles and descents, in our DFT code, 10 runs (175 atoms): 93 to 2,804 s each on 8 vCPUs (AMD EPYC, AMD EPYC 9755, Intel Xeon).", "single points in r²SCAN, HSE06, DD-PBE0, HISS, with the search for lower states, in our DFT code, 2 runs (175 atoms): 44 to 62 s each on one H100."]}